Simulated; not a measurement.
{"formula": "Ba8CuIn2", "space_group": "C2/m", "property": "surface energy and work function", "of": {"face": "(1 0 0)", "terminations": ["Ba, with Cu at 0.58 Å beneath it as cut", "Ba, with Ba at 1.16 Å and In at 1.75 Å beneath it as cut"]}, "method": {"name": "r²SCAN on a slab", "program": "dft", "known_error": "In our r²SCAN tests, work functions were 0.2 eV too low on average and up to 0.7 (37 faces of 16 crystals), and five elements' mean surface energies within 21% of measurement; compounds' are untested."}, "notes": ["The surface stress is rough: in our test on one face of a metal, it went from 0.8 to 1.9 N/m with the mesh and the thickness.", "The cut breaks 8.2 Ba–Ba (3.98 to 4.05 Å), 4.1 Ba–Cu (3.44 to 3.45 Å) and 2.1 Ba–In (3.60 Å) bonds per nm², for the two new faces together.", "The slab's two sides differ, so its energy and stress are their means, and any pair of numbers is in the order of the terminations.", "The slab is bare and stoichiometric. A learned potential (PET-OMat) chose its cut and starting positions, from which r²SCAN relaxed it, with its middle held. A reconstruction may have been missed, and no other thickness was tried."], "values": {"mean_surface_energy_J_per_m2": 0.43, "work_function_eV": [2.45, 2.24], "mean_tensile_surface_stress_averaged_over_directions_N_per_m": 0.4, "outer_atoms_move_out_from_slab_middle_A": [{"Ba": 0.08}, {"Ba": 0.35}]}, "structure": {"cell": {"a": 21.279, "b": 5.97, "c": 8.143, "beta": 107.39}, "sites": [["Ba", "4i", 0.0985, 0, 0.4207], ["Ba", "4i", 0.1558, 0, 0.9529], ["Ba", "4i", 0.2903, 0, 0.707], ["Ba", "4i", 0.4716, 0, 0.2062], ["Cu", "2a", 0, 0, 0], ["In", "4i", 0.315, 0, 0.2921]], "relaxed_in": "r²SCAN", "starting_structure": "a calculated one from the Alexandria database", "slab": {"atoms": 22, "thickness_A": 20.3, "surface_cell": {"a": 5.97, "b": 8.14, "gamma": 90.0}}}, "ground_state": {"method": "r²SCAN", "program": "dft", "energy_above_hull_meV_per_atom": 44, "magnetic_order": "none"}, "notes_on_the_results": {"notes": ["Another cut of this face gives 0.38 J/m²."]}, "run_times": {"this_property": ["The learned potential PET-OMat, first guess at the structure, which DFT may not use (11 atoms): 9 s on 4 vCPUs (AMD EPYC).", "The learned potential PET-OMat, screening and relaxations of candidate slabs, 3 runs (at most 112 atoms): from 39 s (1 face) to 5.0 min (15 faces) on 16 vCPUs (AMD EPYC), summing to 6.6 min.", "r²SCAN relaxation in a fixed cell, 4 runs (cell with vacuum): from 3.4 min (22 atoms, 21 k-points, 4 steps) to 31 min (44 atoms, 20 k-points, 11 steps) on 16 vCPUs, summing to 50 min.", "r²SCAN single point, 8 runs: from 73 s (11 atoms, 480 k-points) to 5.4 min (44 atoms, 21 k-points, cell with vacuum) on 16 vCPUs, summing to 22 min.", "Together these used 21 vCPU-hours.", "These runs were for 4 cuts of its faces together."]}}